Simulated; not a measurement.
{"formula": "In0.889Ga0.111As", "space_group": "F-43m", "property": "random alloy", "of": {"alloy": "In1-xGaxAs", "x": 0.111}, "method": {"name": "r²SCAN+rVV10 on a special quasirandom cell of 90 atoms, at 0 K and without the entropy of mixing; the gap is HSE06's without spin–orbit coupling, self-consistent on one k-point, plus what a dense mesh adds in the end members, and with degenerate band edges averaged", "program": "The DFT code, and icet 4.0 for the arrangement", "known_error": "In our tests on 14 alloys of tetrahedral semiconductors, the gap (with spin–orbit coupling, where that was calculated) was on average 0.2 eV narrower than the measured one (mostly at low temperature); outside the nitrides the bowing was on average 0.1 eV off, and usually too small; and six alloys' interaction parameters lay on average 0.03 eV from those fitted to phase diagrams, usually above."}, "notes": ["The gap with spin–orbit coupling is HSE06's, less the 0.10 eV that the coupling takes from the end members' gaps in r²SCAN+rVV10, in proportion.", "The distances are means over each shared site's 4 nearest atoms.", "The formation energy is relative to fcc In, α-Ga and grey As.", "Our list of phases has no other structure of this formula, so none was compared."], "values": {"band_gap_eV": 0.49, "band_gap_with_spin_orbit_eV": 0.39, "gap_type": "direct", "valence_top_at": "Γ", "conduction_bottom_at": "Γ", "bowing_at_this_x_eV": 0.48, "end_members_gaps_in_this_structure_eV": {"InAs": 0.43, "GaAs": 1.45}, "mixing_energy_meV_per_atom": 6.3, "interaction_parameter_eV_per_shared_site": 0.127, "formation_energy_eV_per_atom": -0.363, "density_g_per_cm3": 5.59, "volume_Å3_per_atom": 27.45, "volume_above_vegards_law_percent": 0.0, "mean_nearest_neighbour_distances_Å": {"In–As": 2.63, "Ga–As": 2.48}}, "structure": {"cell": {"a": 6.033}, "sites": [[{"In": 0.889, "Ga": 0.111}, "4a", 0, 0, 0], ["As", "4c", 0.25, 0.25, 0.25]], "relaxed_in": "r²SCAN+rVV10", "starting_structure": "one between the relaxed InAs and GaAs, both begun in the structure of InAs, which is a measured one from the Crystallography Open Database"}, "ground_state": {"method": "r²SCAN+rVV10", "program": "dft", "energy_above_hull_meV_per_atom": 6}, "notes_on_the_results": {"notes": ["The structure is the supercell's average, in InAs's symmetry, and the atoms lie up to 0.20 Å from its sites. A learned potential took the relaxation's first steps, and DFT finished it."]}, "run_times": {"this_property": ["The learned potential PET-MAD, first guess at the structure, which DFT may not use, 2 runs (2 atoms): 10 to 12 s each on 4 vCPUs.", "r²SCAN+rVV10 single point, 8 runs (2 atoms): from 2 s (6×6×6 k-mesh, light settings) to 12 s (6×6×6 k-mesh, spin-polarised) on 4 vCPUs, summing to 37 s.", "r²SCAN+rVV10 relaxation, 2 runs (2 atoms, 4 steps): 4 s (7×7×7 k-mesh) and 22 s (12×12×12 k-mesh) on 4 vCPUs.", "r²SCAN+rVV10 relaxation (90 atoms, 2×2×2 k-mesh, 4 steps): 10 min on 16 vCPUs (AMD EPYC).", "r²SCAN+rVV10 single point with band energies, 7 runs (2 atoms): from 1 s (6×6×6 k-mesh, bands at 2 k-points) to 5 s (7×7×7 k-mesh, bands at 8 k-points) on 4 vCPUs, summing to 20 s.", "r²SCAN+rVV10 single point with band energies (90 atoms, 1 k-point, bands at 5 k-points): 11 min on 16 vCPUs (AMD EPYC).", "The learned potential PET-MAD, relaxations of the shaken end members, with the choice of their supercell (90 atoms): 44 s on 4 vCPUs (AMD EPYC).", "HSE06 single point with band energies, 4 runs (2 atoms, bands at 4 k-points): from 11 s to 23 s (both of those: 7×7×7 k-mesh) on 16 vCPUs (AMD EPYC), summing to 71 s.", "icet and the learned potential PET-MAD, search for a special quasirandom structure, and its relaxation to start DFT from (90 atoms): 40 s on 4 vCPUs (Intel Xeon).", "r²SCAN+rVV10+SOC single point with band energies, 2 runs (2 atoms, 45 k-points, bands at 4 k-points): 6 s each on 4 vCPUs (AMD EPYC).", "HSE06 single point with unfolded bands (90 atoms, 1 k-point, bands at 2 k-points): 17 min on 32 vCPUs (AMD EPYC).", "Together these used 15 vCPU-hours.", "Its runs, timed or not, include those on its pure end members."]}}